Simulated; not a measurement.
{"formula": "Ag2HgSnSe2S2", "space_group": "C2", "property": "lattice thermal conductivity", "of": {"temperature_K": 300}, "method": {"name": "the phonons' Boltzmann equation with three-phonon, four-phonon and isotope scattering, and wave-like tunnelling between branches, on forces from r²SCAN+rVV10", "program": "The DFT code, phono3py 4.13 and FourPhonon 1.3, with our own scripts for the force constants", "known_error": "In our tests near 300 K, some in PBEsol, crystals that were too anharmonic for this method or had imaginary modes came out at 0.3 to 4 times the measured value."}, "notes": ["Se and S are ordered here on sites with like surroundings, over which a real sample may mix them at random. The conductivity is the ordered model's. Scattering by disorder is left out, so the disordered alloy's may be several times lower, above all where it mixes unlike masses.", "Wavevectors q are in the reciprocal axes of the conventional cell.", "The values leave out spin–orbit coupling.", "The remaining notes are on the crystal's structure and ground state.", "r²SCAN+rVV10 puts Cu's and Ag's filled d levels too high, so such a compound's gap is typically 0.6 to 1.1 eV too narrow, and can close."], "caution": "Some of these results are doubtful; see the notes after them.", "values": {"conductivity_W_per_m_K": null}, "structure": {"cell": {"a": 13.379, "b": 5.81, "c": 5.873, "beta": 115.6}, "sites": [["Ag", "4c", 0.2463, 0, 0.2898], ["Hg", "2a", 0, 0.5577, 0], ["Sn", "2b", 0, 0.0416, 0.5], ["Se", "4c", 0.1335, 0.7855, 0.8565], ["S", "4c", 0.1155, 0.2673, 0.3618]], "relaxed_in": "r²SCAN+rVV10", "starting_structure": "a calculated one from the Open Quantum Materials Database"}, "ground_state": {"method": "r²SCAN+rVV10", "program": "dft", "energy_above_hull_meV_per_atom": 29, "magnetic_order": "none"}, "notes_on_the_results": {"notes": ["The conductivity isn't settled, since at 300 K the calculated widths of its phonons are on average 23.7% of their frequencies, counting none as over 100%, and we trust this perturbation theory only up to 8%. Without four-phonon scattering, whose calculated rates are unsure once they are so high, the mean width would be 10.8%. The fitted force constants give no imaginary phonon.", "The solution itself came to 0.25 W/(m K), as a mean over directions. That and the figures below may be far off, and count as no values. In our tests, crystals that were too anharmonic mostly came out at 0.4 to 0.9 times their measured conductivities, but CuI at 4 times. The force constants were fitted to the forces in 178 randomly displaced supercells, without the long-range forces of Born charges, for which the crystal's gap in r²SCAN+rVV10 is too narrow.", "By direction, the solution came to 0.25 W/(m K) along a, 0.23 along b and 0.26 along c, and its principal values are 0.23, 0.25 and 0.27. The lowest lies along b.", "The heat capacity is 1.53 MJ/(m³ K). In displacements as large as classical thermal motion's, the cubic forces are 25% of the harmonic ones. The strongest bonds set that figure, which says little of a loosely held atom. Over all the modes, most of which carry little heat, the phonons' widths are on average 23.7% of their frequencies, and would be 10.8% without four-phonon scattering. Four-phonon collisions make 47% of the scattering of those that carry the heat.", "Half of the heat is carried by phonons below 44 cm⁻¹, and nine tenths below 101, in a spectrum that reaches 340 and whose widest gap runs from 259 to 319. Half is carried by free paths of over 0.73 nm, in modes that hold 2.4% of the heat capacity. Half is carried by phonons that are faster than 1.1 km/s, and half by those that live longer than 0.63 ps. These medians follow whichever modes still carry the heat, so more scattering can raise them.", "By frequency, in steps of 25 cm⁻¹ from zero, the shares of the heat are 35, 21, 23, 11, 4, 0, 1, 0 and 2%, with 3% above 225. By branch, counted from the lowest at each wavevector, the first 6 carry 18, 11, 6, 4, 5 and 5%, and the other 18 together 51%.", "These are the 8 modes with the largest shares of the heat on this mesh of 1,430 wavevectors, each with its number of equivalent wavevectors, its frequency, speed and lifetime, and their joint share: branch 1 at q = (1/5, 0, −1/11), ×2, 7 cm⁻¹, 1.6 km/s, 24 ps, 5.3%; branch 1 at q = (0, 0, 1/11), ×2, 7 cm⁻¹, 1.4 km/s, 12 ps, 2.2%; branch 1 at q = (1/5, 0, 0), ×2, 8 cm⁻¹, 1.4 km/s, 11 ps, 2.0%; branch 2 at q = (1/5, 0, 0), ×2, 9 cm⁻¹, 1.4 km/s, 11 ps, 2.0%; branch 1 at q = (0, 1/13, 0), ×2, 7 cm⁻¹, 1.7 km/s, 8.8 ps, 1.8%; branch 1 at q = (1/5, 1/13, 0), ×4, 6 cm⁻¹, 1.1 km/s, 7.5 ps, 1.4%; branch 1 at q = (0, 1/13, 1/11), ×4, 7 cm⁻¹, 1.0 km/s, 6.4 ps, 1.0%; branch 2 at q = (1/5, 0, −1/11), ×2, 10 cm⁻¹, 1.6 km/s, 3.8 ps, 0.9%. The modes nearest Γ also stand for the longer waves that the mesh misses, so their shares, and those of the lowest frequencies, depend on the mesh. The four-phonon rates are sampled at random, so the lifetime and share of a mode that is scattered mostly that way can be far off.", "It would be 35% higher without four-phonon scattering, the same with one isotope of each element, and the same by relaxation times, which treat every collision as resisting the flow. Tunnelling between modes gives 75% of it, or 0.19 W/(m K), which is left out of the shares of the heat above. Our own correction for the longest sound waves, which phono3py's mesh samples poorly, gives 2% of the conductivity. In grains of 100 nm, whose walls scatter every phonon, it is 0.25 W/(m K), or 100% as much. Of the heat in those grains, tunnelling aside, half is carried below 46 cm⁻¹ and nine tenths below 102, and the lowest three branches carry 33%. With the bulk crystal's tunnelling, the conductivity within such a grain is 0.25 W/(m K) along a, 0.23 along b and 0.26 along c. Tunnelling isn't calculated again for the mean values without four-phonon scattering, with one isotope of each element and in grains, but is held at 0.19 W/(m K).", "By the fitted force constants, the lowest optical mode at Γ is 18 cm⁻¹, with 41% of its kinetic energy on Hg, 40% on Ag and 14% on Se; and the lowest mode of the waves that double the cell, at the zone-boundary point q = (1, 0, 0), is 6 cm⁻¹, with 74% of its kinetic energy on Ag and 18% on Se. Under 40 cm⁻¹ the fit can be off by tens of cm⁻¹, and can hide a weak instability.", "At 300 K its phonons are strongly damped. Heat then also shifts their frequencies, which is left out, and can change the value by a third or more.", "In its harmonic spectrum, by frozen waves, a mode at Γ or on the zone's boundary is too soft, beside the calculation's noise, to be sure of its frequency or that it's real."]}, "run_times": {"this_property": ["Drawing of randomly displaced supercells: 1 s on 4 vCPUs (AMD EPYC).", "r²SCAN+rVV10 single point, 8 runs: from 53 s to 2.3 min (both of those: 40 atoms, 20 k-points) on 4 vCPUs, summing to 12 min.", "r²SCAN+rVV10 single point, 154 runs: from 12 s (24 atoms, 32 k-points) to 86 s (40 atoms, 60 k-points) on 16 vCPUs, summing to 75 min.", "r²SCAN+rVV10 single point, 20 runs: from 3 s (32 atoms, 30 k-points) to 4 s (40 atoms, 60 k-points) on one H100 GPU, summing to 72 s.", "phono3py and FourPhonon, phonon Boltzmann transport with three-phonon scattering and randomly sampled four-phonon processes, after a fit of force constants to given forces (8 atoms, 1,430 three-phonon q-points): 6.3 min on 16 vCPUs (AMD EPYC).", "Together these used 22 vCPU-hours and 72 s of an H100."]}}